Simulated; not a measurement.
{"formula": "CaAgScTe3", "space_group": "Cmcm", "property": "spin–orbit splittings at the band edges", "method": {"name": "r²SCAN with spin–orbit coupling", "program": "dft", "known_error": "In our tests on 11 semiconductors with no atom heavier than tellurium, r²SCAN's split-off energies were typically 5% under the measured ones (in Carrier and Wei, arXiv:cond-mat/0403409), while its gaps are usually too narrow, and its spin splittings have had only one test against measurement (Sakano et al., arXiv:1205.3005)."}, "notes": ["The bands, and so the gap, were made self-consistent with spin–orbit coupling, with no atom moved.", "The crystal has an inversion, which with time reversal keeps every level twofold, so no band's spins are split.", "Coordinates of k are in the reciprocal axes of the conventional cell.", "The remaining notes are on the crystal's structure and ground state.", "r²SCAN+rVV10 puts Cu's and Ag's filled d levels too high, so such a compound's gap is typically 0.6 to 1.1 eV too narrow, and can close.", "With spin–orbit coupling a gap in r²SCAN+rVV10 is usually too narrow, so it needn't be nearer the real one than the gap without."], "caution": "Some of these results are doubtful; see the notes after them.", "values": {"r²SCAN_gap_without_the_coupling_eV": 0.66, "r²SCAN_gap_with_the_coupling_eV": 0.41, "valence_top_at": "Γ", "conduction_bottom_at": "zone-boundary point k = (0, 1, 0)", "valence_spin_splitting_meV": 0, "valence_spin_splitting_coefficient_α_eV_Å": 0, "conduction_spin_splitting_meV": 0, "conduction_spin_splitting_coefficient_α_eV_Å": 0}, "structure": {"cell": {"a": 4.217, "b": 14.166, "c": 11.05}, "sites": [["Ag", "4c", 0, 0.4716, 0.25], ["Ca", "4c", 0, 0.7677, 0.25], ["Sc", "4a", 0, 0, 0], ["Te", "4c", 0, 0.0969, 0.25], ["Te", "8f", 0, 0.3582, 0.0509]], "relaxed_in": "r²SCAN+rVV10", "starting_structure": "a calculated one from the Open Quantum Materials Database"}, "ground_state": {"method": "r²SCAN+rVV10", "program": "dft", "energy_above_hull_meV_per_atom": 61, "magnetic_order": "none"}, "notes_on_the_results": {"notes": ["Without the coupling, the valence edge at Γ has three levels within 371 meV. With it, the second pair of levels there lies 210 meV lower than the first, and the third 863 meV lower. The closest fit to one threefold level has a split-off energy of 684 meV. That doesn't count as a value, since levels so far apart may be unrelated, and fit by chance.", "Without the coupling, the conduction edge isn't a threefold level that lies clear of the other bands, so it gets no split-off energy."]}, "run_times": {"this_property": ["r²SCAN single point, 2 runs (12 atoms): 12 s (40 k-points) and 17 s (108 k-points) on 4 vCPUs (AMD EPYC).", "r²SCAN single point with band energies (12 atoms, 80 k-points, bands at 100 k-points): 17 s on 16 vCPUs (AMD EPYC).", "r²SCAN single point with band energies (12 atoms, 80 k-points, bands at 8 k-points): 16 s on 4 vCPUs (AMD EPYC).", "r²SCAN+SOC single point with band energies (12 atoms, 81 k-points, with a search for the band edges over many further k-points): 23 s on 16 vCPUs (AMD EPYC).", "Together these used 14 vCPU-minutes."]}}